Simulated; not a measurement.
{"formula": "RbSn2(PO4)3", "space_group": "R-3", "property": "point defect", "of": {"defect": "O vacancy", "site": ["O", "18f", 0.0299, 0.8265, 0.0955]}, "method": {"name": "HSE06 supercell at one k-point, with the atoms held where r²SCAN left them after a search in PBEsol, and corrected for its size", "program": "VASP 6.6.1, with our DFT code for the band gap and the permittivities, and pydefect 0.10.1 for the correction", "known_error": "Seven anion vacancies' levels were 0.5 eV from measured ones on average."}, "notes": ["Only the nearest neighbours are listed, so longer bonds may be left out.", "The remaining notes are on the crystal's structure and ground state.", "The gap in r²SCAN is typically 20 to 30% too narrow, by our tests."], "caution": "Some of these results are doubtful; see the notes after them.", "values": {"host_band_gap_eV": 5.7, "stable_charges": [2, 0, -2], "further_charges_may_be_stable": true, "transition_levels": [{"charges": "+2/0", "above_valence_band_eV": 3.02, "below_conduction_band_eV": 2.68}, {"charges": "0/-2", "above_valence_band_eV": 5.14, "below_conduction_band_eV": 0.56}]}, "structure": {"cell": {"a": 8.332, "c": 24.115}, "sites": [["Rb", "3a", 0, 0, 0], ["Rb", "3b", 0, 0, 0.5], ["Sn", "6c", 0, 0, 0.1493], ["Sn", "6c", 0, 0, 0.3443], ["P", "18f", 0.0017, 0.2894, 0.2505], ["O", "18f", 0.0299, 0.8265, 0.0955], ["O", "18f", 0.0392, 0.2174, 0.1965], ["O", "18f", 0.0743, 0.8557, 0.3964], ["O", "18f", 0.0896, 0.8593, 0.7042]], "relaxed_in": "r²SCAN", "starting_structure": "a measured one from the Crystallography Open Database"}, "ground_state": {"method": "r²SCAN", "program": "our DFT code", "energy_above_hull_meV_per_atom": 0, "magnetic_order": "none"}, "notes_on_the_results": {"notes": ["Charges from +2 to −2 were calculated, in a supercell of 108 atoms whose images lie 9.4 Å apart. There, at one mean-value k-point, away from Γ, VASP relaxed twelve defect structures with PBEsol, and then, with r²SCAN, the best at each charge that the defect held. A relaxation stops, often at its first step in the second functional, once it is predicted to gain under 4 meV more in the first or 8 meV in the second, and that gain is counted. One that runs out of steps may have up to 50 meV left. The size correction (after Kumagai and Oba) uses a static permittivity of 6.7. Of three sites it is on the one that is lowest at a charge of +2, by 1.39 and 1.79 eV in PBEsol. Its other charges were started only there, and on another site its levels may differ. Of the four sites that O has, only three were calculated.", "VASP then ran HSE06 on five of the defect's structures and on the perfect cell, with the atoms held. Those are the states that were stable in r²SCAN or might become so, and the hybrid hasn't tested any other charge. The valence-band top is the perfect cell's highest level, moved by r²SCAN's step from its k-point to the true top, and the gap of 5.7 eV is HSE06's by our DFT code. These values leave out spin–orbit coupling, which hardly changes the ground state's gap.", "As the Fermi level rises through the gap, the defect's charge goes from +2 to 0, then −2. (+2/0) lies 3.02 eV above the valence-band top and 2.68 eV below the conduction-band bottom. It takes more than one electron at once (negative U), and there the charge +1 lies 0.57 eV higher. (0/−2) lies 5.14 eV above the valence-band top and 0.56 eV below the conduction-band bottom. It takes more than one electron at once, but there the charge −1 lies 0.02 eV higher, so near that a negative U isn't shown.", "Counting from the valence-band top, the study from r²SCAN's energies, in the same gap, has (+2/0) at 2.91 eV; (0/−1) at 5.12 eV; (−1/−2) at 5.19 eV.", "At a charge of +2, one P atom nearby moves 1.1 Å away from the site, and then has 4 O at 1.49 to 1.68 Å. At a charge of 0, its nearest P (at first 1.53 Å away) moves about 0.25 Å inwards. At a charge of −2, its nearest P (at first 1.53 Å away) moves about 0.1 Å inwards.", "In the study in r²SCAN, the last electron at a charge of −2 is bound hardly more deeply, if at all, than one that traps itself in the perfect crystal, which gains 0.64 eV with its self-interaction avoided. So it may belong or pass to the host, and that charge may not be stable. HSE06 often makes so wide a gap too narrow, by a few tenths of an eV or, in the widest, by over 2 eV, so levels may lie further from one edge or both than is given, and one just inside the true gap may be missed."]}, "run_times": {"this_property": ["Our DFT code, r²SCAN single point (36 atoms, 25 k-points): 11 s on 4 vCPUs (AMD EPYC).", "Our DFT code, HSE06 single point (36 atoms, 16 k-points): 59 s on 16 vCPUs (AMD EPYC).", "Our DFT code, r²SCAN single point with band energies (36 atoms, 50 k-points, bands at 4 k-points): 9 s on 16 vCPUs (AMD EPYC).", "Our DFT code, r²SCAN DFPT Γ-point phonons, permittivity and Born charges with their ground state (36 atoms, 25 k-points, further k-points of its own for the field's response): 83 s on 16 vCPUs (AMD EPYC).", "pydefect, finite-size charge corrections, 18 runs: 2 to 4 s each on 4 vCPUs (AMD EPYC), summing to 55 s.", "Its runs, timed or not, include those on the perfect crystal, and the semilocal search for the defect's structures."]}}